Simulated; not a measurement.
{"formula": "Ba2IrPtZn6", "space_group": "Fm-3m", "property": "surface energy and work function", "of": {"face": "(1 1 0)", "terminations": ["4 Zn, with Ba2IrPtZn2 at 1.72 Å beneath it as cut", "Ba2IrPtZn2, with 4 Zn at 1.72 Å beneath it as cut"]}, "method": {"name": "r²SCAN on a slab", "program": "dft", "known_error": "In our r²SCAN tests, work functions were 0.2 eV too low on average and up to 0.7 (37 faces of 16 crystals), and five elements' mean surface energies within 21% of measurement; compounds' are untested."}, "notes": ["The surface stress is rough: in our test on one face of a metal, it went from 0.8 to 1.9 N/m with the mesh and the thickness.", "The cut breaks 17.8 Ba–Zn (3.45 Å), 3.0 Ir–Zn (2.43 Å) and 3.0 Pt–Zn (2.45 Å) bonds per nm², for the two new faces together.", "The slab's two sides differ, so its energy and stress are their means, and any pair of numbers is in the order of the terminations.", "The slab is bare and stoichiometric. A learned potential (PET-OMat) chose its cut and starting positions, from which r²SCAN relaxed it, with its middle held. A reconstruction may have been missed, and no other thickness was tried.", "The values leave out spin–orbit coupling."], "structure": {"cell": {"a": 9.758}, "sites": [["Ba", "8c", 0.25, 0.25, 0.25], ["Ir", "4a", 0, 0, 0], ["Pt", "4b", 0.5, 0.5, 0.5], ["Zn", "24e", 0.2486, 0, 0]], "relaxed_in": "r²SCAN", "starting_structure": "a calculated one from the Alexandria database", "slab": {"atoms": 30, "thickness_A": 10.3, "surface_cell": {"a": 6.9, "b": 9.76, "gamma": 90.0}}}, "values": {"mean_surface_energy_J_per_m2": 1.05, "work_function_eV": [3.68, 2.86], "mean_tensile_surface_stress_averaged_over_directions_N_per_m": 0.6, "outer_atoms_move_out_from_slab_middle_A": [{"Zn": -0.28}, {"Ba": 0.13, "Ir": -0.16, "Pt": -0.18, "Zn": 0.08}]}, "ground_state": {"method": "r²SCAN", "program": "dft", "energy_above_hull_meV_per_atom": 0, "magnetic_order": "none"}, "notes_on_the_results": {"notes": ["Another cut of this face gives 0.99 J/m²."]}, "run_times": {"this_property": ["The learned potential PET-OMat, first guess at the structure, which DFT may not use (10 atoms): 7 s on 4 vCPUs (AMD EPYC).", "The learned potential PET-OMat, screening and relaxations of candidate slabs, 3 runs (at most 112 atoms): from 86 s (1 face) to 3.5 min (8 faces) on 16 vCPUs (Intel Xeon), summing to 6.7 min.", "r²SCAN relaxation in a fixed cell, 6 runs (cell with vacuum): from 41 s (30 atoms, 24 k-points, 4 steps) to 2.2 min (60 atoms, 24 k-points, 5 steps) on 16 vCPUs (Intel Xeon), summing to 6.2 min.", "r²SCAN single point, 7 runs: from 19 s (30 atoms, 48 k-points, cell with vacuum) to 2.0 min (60 atoms, 40 k-points, cell with vacuum) on 16 vCPUs, summing to 8.7 min.", "r²SCAN single point, 3 runs (10 atoms): from 75 s (768 k-points) to 2.5 min (912 k-points) on 4 vCPUs (Intel Xeon), summing to 5.2 min.", "Together these used 6.1 vCPU-hours.", "These runs were for 6 cuts of its faces together."]}}